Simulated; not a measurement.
{"formula": "YPSe3S", "space_group": "P-1", "property": "band gap", "method": {"name": "HSE06, without phonons or spin–orbit coupling, but for the values that name the coupling", "program": "dft", "known_error": "In our tests on 150 semiconductors to which it gave 1 to 4 eV, HSE06 missed the measured gap by 0.3 eV on average, and was up to about 1 eV too narrow in ionic ones."}, "notes": ["HSE06's band edges were sought on its k-mesh, at points where the ground state's bands lie at or near their edges, and where its own levels pointed to a narrower gap. So a place that symmetry doesn't fix is usually taken from those bands, and is only rough.", "Coordinates of k are in the reciprocal axes of the conventional cell."], "caution": "The crystal's structure or ground state is in some doubt; see the notes after the results.", "structure": {"cell": {"a": 6.612, "b": 6.849, "c": 7.009, "alpha": 83.98, "beta": 87.41, "gamma": 83.88}, "sites": [["Y", "2i", 0.2085, 0.2059, 0.0681], ["P", "2i", 0.3083, 0.7673, 0.7967], ["Se", "2i", 0.0928, 0.0353, 0.7312], ["Se", "2i", 0.1133, 0.532, 0.7531], ["Se", "2i", 0.3833, 0.7647, 0.104], ["S", "2i", 0.438, 0.2462, 0.3716]], "relaxed_in": "r²SCAN+rVV10", "starting_structure": "a calculated one from the Open Quantum Materials Database"}, "values": {"band_gap_eV": 2.36, "gap_type": "indirect", "valence_top_at": "Γ", "conduction_bottom_at": "near k = (0.07, 0.01, 0.3)", "least_direct_gap_eV": 2.43, "least_direct_gap_at": "Γ", "band_gap_with_spin_orbit_eV": 2.34}, "ground_state": {"method": "r²SCAN+rVV10", "program": "dft", "energy_above_hull_meV_per_atom": 11, "band_gap_eV": 1.79, "magnetic_order": "none"}, "notes_on_the_results": {"notes": ["At their nearest, the two edges' k-points lie 0.28 Å⁻¹ apart.", "The gap with spin–orbit coupling is HSE06's, less the 0.02 eV that the coupling takes from the gap in r²SCAN on this structure.", "The remaining notes are on the crystal's structure and ground state.", "Another structure of this formula, one from OQMD in space group P-1 too but with its atoms arranged differently, lies 10 meV per atom below the crystal."]}, "run_times": {"this_property": ["HSE06 single point with band energies (12 atoms, 36 k-points, bands at 7 k-points): 23 s on 16 vCPUs (AMD EPYC).", "r²SCAN single point (12 atoms, 36 k-points): 13 s on 4 vCPUs (AMD EPYC).", "r²SCAN single point (12 atoms, 140 k-points): 11 s on 16 vCPUs (AMD EPYC).", "r²SCAN single point with band energies, 2 runs (12 atoms, 36 k-points): 8 s (bands at 53 k-points) and 17 s (bands at 125 k-points) on 16 vCPUs (AMD EPYC).", "r²SCAN single point with band energies (12 atoms, 36 k-points, bands at 30 k-points): 19 s on 4 vCPUs (AMD EPYC).", "r²SCAN+SOC single point with band energies (12 atoms, 36 k-points, with a search for the band edges over many further k-points): 16 s on 16 vCPUs (AMD EPYC).", "Together these used 22 vCPU-minutes.", "Of these, the runs added for a study of the band edges with spin–orbit coupling (methods run: r²SCAN, r²SCAN+SOC) used 16 vCPU-minutes.", "A calculation may also rest on runs that weren't added for it."]}}